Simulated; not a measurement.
{"formula": "BaCu3InS4", "space_group": "Ama2", "property": "core-level shift in X-ray photoemission", "of": {"line": "Cu 2p", "reference": "copper, in space group 225"}, "method": {"name": "r²SCAN without spin–orbit coupling, with a core electron taken out of one atom in a supercell of 54 atoms, and the valence electrons relaxed (ΔSCF). Our own script subtracts the reference crystal's result", "program": "VASP 6.6.1, with our DFT code and pydefect 0.10.1 for a charged supercell's images", "known_error": "In our tests on 31 lines of mostly covalent crystals with a gap and no oxygen or halogen, it missed the measured shifts by 0.3 eV on average, usually too high, and by about 0.9 in diamond, AlN and ZnS, while in ionic oxides most shifts were about 1 eV too high."}, "notes": ["The hole leaves the supercell charged. The screening part includes a correction of +0.28 eV for its periodic images, with the electrons' permittivity of 7.1 to 7.2 that our DFT code gives in r²SCAN.", "Counted from the valence band's top, as the known error's measurements of such crystals are too, a shift tells as much of that top as of the atom's charge. Counted from the Fermi level, as most spectra are, the line would lie higher by up to that top's real distance from the conduction band. The top is r²SCAN's, whose error differs between kinds of state, so a small shift between two crystals with unlike tops may be the functional's.", "The sites of Cu are numbered as the structure lists them, and a value without a site is the mean over its atoms.", "A positive shift is a higher binding energy than the reference's. The initial-state part is from the level's depth in the ground state, and the screening part is positive where the hole is screened less well than in the reference. Satellites, vibrations and surfaces are left out.", "The level's depth is from the crystal's own cell, and the screening part from two runs of the supercell with the same settings, with the hole and without. There the hole's atom is a species of its own, and the others may have softer PAW files.", "The reference was calculated at its measured structure.", "The remaining notes are on the crystal's structure and ground state.", "r²SCAN puts Cu's and Ag's filled d levels too high, so such a compound's gap is typically 0.6 to 1.1 eV too narrow, and can close."], "values": {"binding_energy_from_the_valence_band_top_eV": 932.54, "binding_energy_shift_eV": -0.16, "initial_state_part_eV": -1.29, "screening_part_eV": 1.13, "binding_energy_from_the_valence_band_top_by_site_eV": {"Cu1": 932.56, "Cu2": 932.53}, "binding_energy_shift_by_site_eV": {"Cu1": -0.14, "Cu2": -0.17}, "initial_state_part_by_site_eV": {"Cu1": -1.35, "Cu2": -1.25}, "screening_part_by_site_eV": {"Cu1": 1.21, "Cu2": 1.09}, "counted_from": "the valence band's top", "reference_counted_from": "the Fermi level"}, "structure": {"cell": {"a": 10.557, "b": 10.763, "c": 6.684}, "sites": [["Ba", "4a", 0, 0, 0], ["Cu", "4b", 0.25, 0.1126, 0.2976], ["Cu", "8c", 0.1234, 0.2136, 0.5879], ["In", "4b", 0.25, 0.3653, 0.0888], ["S", "4b", 0.25, 0.0754, 0.7508], ["S", "4b", 0.25, 0.4056, 0.7296], ["S", "8c", 0.0738, 0.248, 0.2547]], "relaxed_in": "r²SCAN", "starting_structure": "a calculated one from the Open Quantum Materials Database"}, "ground_state": {"method": "r²SCAN", "program": "our DFT code", "energy_above_hull_meV_per_atom": 12, "magnetic_order": "none"}, "run_times": {"this_property": ["Our DFT code, r²SCAN DFPT permittivity and Born charges with their ground state (18 atoms, 96 k-points, further k-points of its own for the field's response): 2.3 min on 16 vCPUs (AMD EPYC).", "pydefect, image-charge correction: 1 s on 4 vCPUs (Intel Xeon).", "Its runs, timed or not, include those on its reference."]}}